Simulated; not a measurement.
{"title": "A matched pair for the selective deposition of HfO₂: HfCpCl₃, with no inhibitor, on Cu(111) and on SiOCH", "precursor": "HfCpCl₃ [trichloro(cyclopentadienyl)hafnium]", "series": ["Selective deposition: each precursor, with no inhibitor, on two surfaces. The first is bare Cu(111), and the second is methylated amorphous SiO₂ (a model of SiOCH), with 2.8 Si–CH₃ and 1.4 OH per nm²", "Selective deposition: HfCpCl₃ [trichloro(cyclopentadienyl)hafnium], with no inhibitor, on two surfaces. The first is bare Cu(111), and the second is each member in turn"], "method": "Plane-wave PAW DFT, on periodic slabs. Learned potentials quenched any glass and proposed the poses and paths, and r²SCAN+rVV10 refined the lowest, so it gives the structures, bond lengths and charges. The other functionals' energies are single points on those structures, with hybrids only where the slab has a gap. A lower pose or path may exist, and only a few sorts of first reaction were searched.", "known_errors": "Such calculations failed our test of whether they predict a measured selectivity. A kinetic rule, which we fixed beforehand, turned their energies into a call of growth on one surface, on the other, or with no selectivity. It was right for 22 of 50 published cases (44%), where always saying “no selectivity” is right for 25. Of the 25 selective cases it got 6 and had 3 backwards, and it called 9 of the other 25 selective. Where all the functionals agreed it was right for 19 of 38. On 24 further cases it got 11, as does that same guess. This tests the slabs, the energies and that rule together, and says nothing of any one energy's accuracy. The simpler comparisons of rates that are given here weren't tested themselves, and neither they nor the methods' agreement should be read as a forecast of whether or where a film grows. Each surface is one small, ideal patch, which is taken to stay as it is. A rate is that of the most reactive site that was found, however scarce, so a face with few such sites can seem as reactive as one with many. Steps, grain boundaries, dirt, later reactions, the precursor's decomposition in the gas and the growth of nuclei are left out, so a ratio of first steps' rates isn't a film's selectivity. This method's transition states missed our check against measurements: r²SCAN+rVV10 put 18 of 19, mostly of small molecules on silicon and metals, lower against the gas than experiments do, and was off by 0.38 eV on average (76% of their mean size, or 3.7 decades in a rate at 250 °C), and rev-vdW-DF2 by 0.30 eV (59%). A second check judged r²SCAN+rVV10's mean errors by pass marks that we fixed beforehand. Its measurements are mostly of small molecules, and its desorptions mostly of weakly bound ones, near 200 K. The 55 free-energy barriers to desorption from metals were 22% off, mostly too high, which passes, but is no better than guessing one value for all (rev-vdW-DF2 was 30% off, mostly too low, and misses). Without Au and Ag r²SCAN+rVV10's error is 32%, which would miss. The 31 on bare oxides and graphite were 18% off, which passes (rev-vdW-DF2 was 29% off, and misses). The 20 prefactors of desorption were 1.5 decades off, mostly too high, which only just passes, but is no better than guessing one value for all. The 16 free-energy barriers to a first reaction on metals were 26% off, mostly too low, which misses (rev-vdW-DF2 was 26% off, mostly too low, and misses). The 14 free-energy barriers to a layer's decomposition on metals were 51% off, mostly too high, which misses, and is no better than guessing one value for all (rev-vdW-DF2 was 50% off, and misses). The worst was four times too high, in a perfect layer that left its fragments no free site, and 3 more layers gave no value. The 10 chances that a precursor reacts at a collision were 4.2 decades off, too high in 8, which misses, and is no better than guessing one value for all (rev-vdW-DF2 was 4.0 decades off, too high in 8, and misses). About half of those references are our estimates from the dose that saturates a face, whereas the calculation is for its best site. The 12 chances that H₂ or CH₄ reacts at a collision with a metal were 1.6 decades off, too high in 12, which passes (rev-vdW-DF2 was 1.0 decades off, too high in 10, and passes). The 43 full layers' densities were 27% off, which misses. On metals the outcome was right for 42 of 43 molecules that react on heating, and 18 of 27 that leave whole, which misses. Another 5 of its slowest cases hadn't ended. No rate was checked for a precursor of Mo, Ru or Hf, on a native oxide, or for any precursor on a layer. The SiOCH slab may not be in its lowest form. ", "definitions": "Energies are electronic ones, in eV, with no zero-point term. A binding energy, a top and a reaction energy count from the surface and the molecule apart, and are negative where they lie lower. A reaction's top is its highest saddle, or what stands in for one, and its products may lie higher still. Its barrier is that top above the whole molecule's bound state, as it's given. No barrier was searched between that state and the gas or a path's start, so the desorption barrier is taken as the binding's size. A reaction's values are those of the site where its path was followed, and its product may lie lower at another. A table of the fastest reaction's rates takes each method's own fastest at each temperature. A star marks what is bound to the surface, and ·H a molecule or ligand that has taken up a hydrogen.", "rates": {"about": "Rates are by transition-state theory, from each named method's energies on r²SCAN+rVV10's structures, with a value for each temperature. The spread is the range of the methods' logarithms. rev-vdW-DF2 and optB88-vdW are close kin, so their agreement shows little. Gases are ideal, with their translation, rigid rotation, symmetry number and spin. Calculated vibrations are r²SCAN+rVV10's harmonic ones, of the whole molecule and of the surface's light atoms that it engages. A small imaginary one counts as real, and any under 50 cm⁻¹ is raised to that. Estimated vibrations come from a rule of ours, which turns a gas's rigid motions into soft vibrations and is fitted to calculated ones, so their prefactors are only typical ones. On 919 calculated states, most of them outside that fit, it misses the free energy's thermal part by 12% on average (about 13-fold in a rate at 280 °C), and by far more with bulky ligands, so it's shifted to match a like calculated state where there is one. Every site is taken to cover 0.2 nm², to match the calculated one, to ignore its neighbours and to trap each molecule that strikes it while it's empty. Desorption follows from that by detailed balance. “At once” marks a constant over kT/h, about 10¹³ s⁻¹, where this theory fails and no spread is given. A reaction's rate is how fast an unreacted site is converted for good, if that were its only reaction. A product can fall back until its by-product leaves, or until a further step uses it up, which is assumed to take a second. Only the time that a site spends unreacted is counted, so a rate can exceed that step's. The rate includes the wait for a molecule, so it can't exceed the collisions, and methods that all reach that limit may still differ on the barrier. Tunnelling, other conformers and a weakly bound molecule's free gliding are left out, so the spread isn't the whole error. These are single steps on an ideal face, and not rates of growth.", "celsius": [150, 250, 350], "pressures_Pa": {"precursor": 10}}, "surfaces": {"Cu(111)": {"is": "bare Cu(111)", "work_function_eV": {"r²SCAN+rVV10": 4.93}}, "SiOCH": {"is": "methylated amorphous SiO₂ (a model of SiOCH), with 2.8 Si–CH₃ and 1.4 OH per nm²", "note": "This is one patch of 1.5 nm² of one glass, whose sites differ from each other and from other patches'. It has strained small rings, and hollows about 5 Å deep. Its methyls are all on top, where a real low-k film also has them inside, and often pores.", "slab's_band_edges_from_the_vacuum_eV": {"r²SCAN+rVV10": {"highest_filled": -7.73, "lowest_empty": -1.43}, "HSE06-D3(BJ)": {"highest_filled": -8.57, "lowest_empty": -1.24}}}}, "precursor_on_the_clean_surfaces": {"Cu(111)": {"cell": "0.88 nm², 64 atoms before the gas, 4×4 k-points and 510 eV", "whole_molecule": {"held_by": "2 bonds between its Hf and the face's Cu and 4 bonds between its Cl and the face's Cu", "shortest_distances_Å": {"its Hf to the face's Cu": 2.65, "its Cl to the face's Cu": 2.46}, "its_most_stretched_bond": "Hf–Cl, by 10%", "bader_charge_of_the_bound_molecule_e": -0.16, "binding_energy_eV": {"r²SCAN+rVV10": -1.17, "rev-vdW-DF2": -0.66, "optB88-vdW": -0.73, "spread": "0.51 eV (44%)"}, "vibrations": "calculated", "desorption": {"log10_prefactor_per_second_at_250_C": 17.7, "log10_rate_constant_per_second": {"r²SCAN+rVV10": [5.0, 7.5, 9.1], "rev-vdW-DF2": [11.0, 12.3, "at once"], "optB88-vdW": [10.2, 11.7, 12.6], "spread": [6.0, 4.8, null]}}}, "fastest_reaction_by_r²SCAN+rVV10_at_250_C": {"equation": "HfCpCl₃ → Hf(C₅H₅)Cl₂* + Cl*", "doubts": ["Some of these results are doubtful; see the notes after them."], "sort": "scission of its Hf–Cl bond", "lengths_at_its_top_Å": {"Hf–Cl, parting": 2.96}, "bader_charge_of_the_gas's_atoms_at_its_end_e": -0.2, "barrier_eV": {"r²SCAN+rVV10": 0.08, "rev-vdW-DF2": 0.09, "optB88-vdW": 0.09, "spread": "0.01 eV"}, "top_eV": {"r²SCAN+rVV10": -1.09, "rev-vdW-DF2": -0.57, "optB88-vdW": -0.64, "spread": "0.52 eV (48%)"}, "reaction_energy_eV": {"r²SCAN+rVV10": -1.33, "rev-vdW-DF2": -0.76, "optB88-vdW": -0.83, "spread": "0.57 eV (43%)"}, "vibrations": "calculated", "log10_prefactor_per_second_at_250_C": 12.6, "notes_on_the_results": {"doubts": ["By r²SCAN+rVV10 at 250 °C its product mostly falls back, so its rate rests on the assumed further step, and would be higher if that is quicker, as when its parts move apart on the metal or one of them desorbs."]}}, "log10_rate_of_the_fastest_reaction_per_site_per_second": {"r²SCAN+rVV10": [1.2, -1.6, -3.5], "rev-vdW-DF2": [-5.5, -7.1, -8.1], "optB88-vdW": [-4.8, -6.5, -7.6], "spread": [6.7, 5.5, 4.6]}, "other_reactions": [{"equation": "HfCpCl₃ → HfCl₃* + C₅H₅*", "r²SCAN+rVV10": {"top_eV": -0.15, "reaction_energy_eV": -1.06}, "notes_on_the_results": {"doubts": ["At 250 °C its product mostly falls back."]}}]}, "SiOCH": {"cell": "1.45 nm², 109 atoms before the gas, 1×1 k-points and 540 eV", "whole_molecule": {"held_by": "1 bond between its Hf and the face's O and 1 hydrogen bond between its Cl and the face's H", "shortest_distances_Å": {"its Hf to the face's O": 2.35, "its Cl to the face's H": 2.12}, "its_most_stretched_bond": "Hf–Cl, by 5%", "bader_charge_of_the_bound_molecule_e": 0.0, "binding_energy_eV": {"r²SCAN+rVV10": -0.79, "rev-vdW-DF2": -0.62, "optB88-vdW": -0.87, "HSE06-D3(BJ)": -0.9, "ωB97M-V": -0.89, "spread": "0.28 eV (35%)"}, "vibrations": "calculated", "desorption": {"log10_prefactor_per_second_at_250_C": 18.6, "log10_rate_constant_per_second": {"r²SCAN+rVV10": [10.5, 12.1, "at once"], "rev-vdW-DF2": [12.6, "at once", "at once"], "optB88-vdW": [9.5, 11.3, 12.5], "HSE06-D3(BJ)": [9.2, 11.0, 12.2], "ωB97M-V": [9.4, 11.1, 12.3], "spread": [3.4, null, null]}}}, "fastest_reaction_by_r²SCAN+rVV10_at_250_C": {"equation": "O–H* + HfCpCl₃ → O–Hf(C₅H₅)Cl₂* + HCl", "sort": "exchange of its Cl with the face's O–H", "lengths_at_its_top_Å": {"O–H, parting": 1.34, "H–Cl, forming": 1.44, "Hf–O, forming": 2.05}, "barrier_eV": {"r²SCAN+rVV10": 0.49, "rev-vdW-DF2": 0.38, "optB88-vdW": 0.42, "HSE06-D3(BJ)": 0.49, "ωB97M-V": 0.61, "spread": "0.23 eV (47%)"}, "top_eV": {"r²SCAN+rVV10": -0.3, "rev-vdW-DF2": -0.24, "optB88-vdW": -0.45, "HSE06-D3(BJ)": -0.41, "ωB97M-V": -0.28, "spread": "0.21 eV (70%)"}, "reaction_energy_with_the_by_product_in_the_gas_eV": {"r²SCAN+rVV10": -0.25, "rev-vdW-DF2": -0.24, "optB88-vdW": -0.41, "HSE06-D3(BJ)": -0.4, "ωB97M-V": -0.34, "spread": "0.17 eV (68%)"}, "desorption_barrier_of_the_by_product_eV": {"r²SCAN+rVV10": 0.33, "rev-vdW-DF2": 0.3, "optB88-vdW": 0.39, "HSE06-D3(BJ)": 0.35, "ωB97M-V": 0.34, "spread": "0.09 eV (27%)"}, "vibrations": "calculated", "log10_prefactor_per_second_at_250_C": 12.8}, "log10_rate_of_the_fastest_reaction_per_site_per_second": {"r²SCAN+rVV10": [2.1, 1.4, 0.8], "rev-vdW-DF2": [1.4, 0.8, 0.3], "optB88-vdW": [3.7, 2.8, 2.1], "HSE06-D3(BJ)": [3.4, 2.4, 1.7], "ωB97M-V": [1.9, 1.1, 0.7], "spread": [2.3, 2.0, 1.8]}, "other_reactions": [{"equation": "O–H* + HfCpCl₃ → O–HfCl₃* + CpH", "r²SCAN+rVV10": {"top_eV": 0.41, "reaction_energy_with_the_by_product_in_the_gas_eV": -0.07, "the_same_with_the_product_settled_to_a_lower_form_which_the_rates_do_not_use_eV": -0.17}}]}}, "comparison": {"about": "These are calculated steps on ideal slabs, and no forecast of whether or where a film grows, even where the methods agree. A rule that we built on such steps called 22 of 50 published cases of selective deposition rightly (44%), where always saying “no selectivity” gets 25. What follows comes from the same states as the rates above. The precursor's uptake is how often an empty site gains it for at least a second. Where the bound molecule stays that long, every collision is assumed to count, less any that a calculated saddle before that state turns back. Otherwise it's the collisions times the chance of its likeliest reaction that leaves its central atom there. It has a range where a product can fall back or carry that atom off, or where the whole molecule, if it ignored its neighbours, would fill most sites but leaves within a second, as the further step that uses that state up takes a second or no time. Where r²SCAN+rVV10 has a by-product leave within that second, its calculated exit is the further step, and gives no range.", "log10_of_the_precursor's_uptake_on_Cu(111)_over_that_on_SiOCH": {"r²SCAN+rVV10": ["-0.9 to 2.0", "-3.0 to 2.7", "-4.4 to 3.2"], "rev-vdW-DF2": ["-6.9 to 2.6", "-7.8 to 2.7", "-8.5 to 2.4"], "optB88-vdW": ["-8.5 to 0.4", "-9.3 to 1.0", "-9.7 to 1.2"], "spread": [7.6, 6.3, 5.3]}, "at_250_C": "By r²SCAN+rVV10, on Cu(111) the precursor is taken up by reacting (HfCpCl₃ → Hf(C₅H₅)Cl₂* + Cl*), at about 10^-2 s⁻¹, or at about 10^4 s⁻¹ if that product, which can fall back, is used up at once. On SiOCH the precursor is taken up by reacting (O–H* + HfCpCl₃ → O–Hf(C₅H₅)Cl₂* + HCl), at about 10^1 s⁻¹. Its calculated uptake is left undecided between the two by all 3 methods."}, "run_times": {"about": "Measured hours of all the calculations that this pair draws on, most of which other records share. A card is a GPU.", "programs": ["dft", "dft", "PET-MAD-S 1.6.0", "dft-python", "simple-dftd3 1.7"], "r²SCAN+rVV10": {"core_hours": 367.48}, "rev-vdW-DF2": {"core_hours": 21.32}, "optB88-vdW": {"core_hours": 21.08}, "HSE06-D3(BJ)": {"core_hours": 18.58, "card_hours": 0.01}, "ωB97M-V": {"core_hours": 75.78, "card_hours": 0.02}, "searches, and other runs": {"core_hours": 156.6, "card_hours": 0.07}}}